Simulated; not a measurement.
{"formula": "YCoAg", "space_group": "Cmcm", "property": "Bader charges", "method": {"name": "r²SCAN, with Bader's analysis of the density", "program": "our DFT code", "known_error": "In our tests on over 100 crystals, our DFT code's and VASP's mean charges of an element differed by 0.01 e in the median, and by about 0.3 e at most, in perchlorates, where our DFT code's match a calculation with all the electrons."}, "notes": ["A Bader charge is not an oxidation state: in a salt it's usually smaller, and in an alloy it also counts how the atoms share the space.", "Our own script averages the atoms' charges, and gives any maximum of the density on a bond between two like atoms of a non-metal or metalloid to those atoms.", "Electrons between the atoms, as in an electride, count as an atom's unless the density has a maximum there.", "The remaining notes are on the crystal's structure and ground state.", "r²SCAN puts the magnetic metals Cr, Fe and Co too low in energy beside many of their compounds, so one that has been made can seem unstable, most of all where that element is among its competing phases.", "r²SCAN can give a metal moments that are too large, or that the real one lacks, and can choose the wrong order."], "values": {"mean_charges_e": {"Y": 1.64, "Co": -0.97, "Ag": -0.67}, "mean_basin_volumes_Å3": {"Y": 15.7, "Co": 18.7, "Ag": 24.6}}, "structure": {"cell": {"a": 3.839, "b": 16.215, "c": 3.788}, "sites": [["Y", "4c", 0, 0.102, 0.25], ["Co", "4c", 0, 0.4661, 0.25], ["Ag", "4c", 0, 0.2932, 0.25]], "relaxed_in": "r²SCAN", "starting_structure": "a calculated one from the Alexandria database"}, "ground_state": {"method": "r²SCAN", "program": "our DFT code", "energy_above_hull_meV_per_atom": 76, "magnetic_order": "antiferromagnetic"}, "run_times": {"this_property": ["Our DFT code, r²SCAN single point with Bader charges (12 atoms, 378 k-points, spin-polarised): 66 s on 16 vCPUs (AMD EPYC)."]}}